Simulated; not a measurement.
{"property": "how strain changes a hop's barrier", "host": "In0.5Ga0.5As ordered in (001) planes", "formula": "InGaAs2", "defect": "an interstitial Ni", "symbol": "Ni_i", "method": "Plane-wave PAW DFT, in a supercell of 256 sites with one k-point away from Γ, Gaussian smearing of 0.01 eV and no symmetry, at 0 K and without vibrations, dispersion or spin–orbit coupling. The starts are the lowest form and the highest saddle of the lowest path for long-range travel that a search with elastic bands had found in r²SCAN, without strain and with an older build. r²SCAN relaxed the atoms to 0.005 eV/Å without strain, and to 0.01 at each strain of the series. The saddle, to twice those forces, came from a minimum-mode search that tested its curvature and order once but not its ends, and was mostly followed by relaxations across that mode and our own Newton steps along it. HSE06 and PBEsol each moved the atoms again, without strain. Each method has its own lattice and elastic constants, and its cutoff's middle is 570 eV in r²SCAN, 390 eV in HSE06 and 390 eV in PBEsol. Each relaxed cell was searched for lower electronic states. A strained one starts from the unstrained structure and magnetic order, so another form may come lower under strain. Dipoles come from the stress less the perfect supercell's, averaged over the defect's own symmetry.", "known_error": "This kind missed its check against measurements. The main methods missed five measured migration volumes, all small, by 93% of their mean size on average. Only one was in a host with a gap, germanium, where r²SCAN has the right sign but over twice the size. No saddle's anisotropy was checked. A migration volume can depend on the supercell's size, mostly in oxides and Ge. In r²SCAN a larger supercell changed 13 of 77 migration volumes by over 10% and 0.5 Å³, with a median of 19% among those. Ten of them were among the 32 in oxides, and two among the five in Ge.", "definitions": "Strain and stress are positive in tension. The conventional cell's a lies along x and its b in the plane of x and y, and tensors are listed as xx, yy, zz, yz, xz and xy. The elastic dipole is minus the formation energy's slope in the strain, with the atoms' chemical potentials fixed. The relaxation volume is that energy's slope in the pressure, where 1 Å³ is 6.24 meV/GPa. It's the crystal's change of volume at a fixed number of sites. An atom's listed neighbours are only its nearest, and may leave out bonds that are over about a tenth longer. This ordered cell's [1 0 0] is zinc blende's [1 1 0]. The barrier is the saddle's energy over the lowest form's, which needn't lie beside it, and leaves out the defect's formation. The migration dipole is the saddle's less the mean over the lowest form's orientations, and a positive migration volume means that pressure raises the barrier. Under biaxial strain the crystal is a film on the named plane with a free face, and under uniaxial stress a bar along the named direction with free sides, both by linear elasticity. Slopes are for the printed orientation under each equivalent plane or direction. The series takes at each sign the one that lowers the energy most, as if the defect could turn, and does so for the form and the saddle separately, so it gives the easiest copy of this hop, which needn't be enough for long-range travel. The barrier's slopes hold only while a strain splits the lowest form's orientations by less than kT.", "notes": ["Another path's top lay within 0.15 eV of this saddle, and could come lower under strain.", "This charge needn't be the stable one at a given Fermi level."], "host_crystal": {"space_group": "P-4m2", "a_b_c_Å": {"r²SCAN": [4.153, 4.153, 5.922], "HSE06": [4.16, 4.16, 5.926], "PBEsol": [4.144, 4.144, 5.903]}, "volume_per_atom_Å3": {"r²SCAN": 25.54, "HSE06": 25.64, "PBEsol": 25.35}, "bulk_modulus_GPa": {"r²SCAN": 64, "HSE06": 64, "PBEsol": 61}, "elastic_constants_in_r²SCAN_GPa": {"C11": 118, "C12": 25, "C13": 48, "C33": 99, "C44": 46, "C66": 24}, "band_gap_eV": {"r²SCAN": 0.3, "HSE06": 0.61}, "gap_under_pressure_meV_per_GPa": {"r²SCAN": 96.0, "HSE06": 103.9}}, "lowest_form": {"charge": 0, "net_spin_μB": 0, "structure_in_r²SCAN": {"point_group_within_0.04_Å": "m", "in_words": "One Ni lies between the sites, with 3 As at 2.33 to 2.44 Å, 2 Ga at 2.43 Å and 1 In at 2.69 Å.", "nearest_atoms_Å": ["Ni 0.00 0.00 0.00", "As 0.00 1.11 -2.05", "Ga 2.07 1.14 -0.56", "Ga -2.07 1.14 -0.56", "As 2.06 -1.04 0.79", "As -2.06 -1.04 0.79", "In 0.00 -1.01 2.49"]}, "Bader_charges_and_volumes_in_r²SCAN": "Ni -0.03 e and 15.3 Å³; the perfect host's As -0.80 e and 30.9 Å³; the perfect host's Ga +0.78 e and 17.3 Å³; the perfect host's In +0.83 e and 22.9 Å³", "elastic_dipole_eV": {"r²SCAN": [0.0, 5.3, 3.3, 0.9, 0.0, 0.0], "HSE06": [0.0, 4.6, 3.0, 0.7, 0.0, 0.0], "PBEsol": [0.1, 4.9, 3.0, 0.8, 0.0, 0.0]}, "relaxation_volume_Å3": {"r²SCAN": 7.2, "HSE06": 6.3, "PBEsol": 6.9}}, "saddle": {"charge": 0, "net_spin_μB": 0, "structure_in_r²SCAN": {"point_group_within_0.04_Å": "m", "in_words": "One Ni lies between the sites, with 1 Ga at 2.23 Å, 1 As at 2.38 Å, 2 As at 2.56 Å and 2 In at 2.89 Å. The host's other largest moves are Ga by 0.41 Å.", "nearest_atoms_Å": ["Ni 0.00 0.00 0.00", "Ga -1.89 0.00 -1.17", "As 0.48 0.00 -2.33", "As -1.54 -2.01 0.36", "As -1.54 2.01 0.36", "In 0.54 2.00 2.01", "In 0.54 -2.00 2.01"]}, "Bader_charges_and_volumes_in_r²SCAN": "Ni +0.01 e and 14.8 Å³", "elastic_dipole_eV": {"r²SCAN": [3.1, 1.3, 3.2, 0.0, 0.9, 0.0], "HSE06": [2.1, 1.2, 3.0, 0.0, 0.6, 0.0], "PBEsol": [2.4, 0.7, 2.6, 0.0, 1.1, 0.0]}, "relaxation_volume_Å3": {"r²SCAN": 6.3, "HSE06": 5.2, "PBEsol": 5.0}}, "hop": {"largest_moves_between_its_ends": "Ni by (0.0, 2.2, 0.0) Å", "barrier_eV": {"r²SCAN": 0.54, "HSE06": 0.52, "PBEsol": 0.44}, "migration_dipole_eV": {"r²SCAN": [0.4, -1.4, -0.1, 0.0, 0.9, 0.0], "HSE06": [-0.2, -1.1, 0.0, 0.0, 0.6, 0.0], "PBEsol": [0.0, -1.7, -0.4, 0.0, 1.1, 0.0]}, "migration_volume_Å3": {"r²SCAN": -0.9, "HSE06": -1.1, "PBEsol": -1.9}, "slopes_of_the_barrier": {"meV_per_%_of_biaxial_strain": {"(0 0 1)": {"r²SCAN": 9, "HSE06": 13, "PBEsol": 13}}, "meV_per_%_of_strain_under_uniaxial_stress": {"[1 0 0]": {"r²SCAN": -5, "HSE06": 2, "PBEsol": -3}, "[0 1 0]": {"r²SCAN": 14, "HSE06": 11, "PBEsol": 15}}}, "classical_rates_with_an_assumed_prefactor_of_1e13_per_s": {"at_400_°C": {"log10_of_hops_per_s": {"r²SCAN": 9.0, "HSE06": 9.1, "PBEsol": 9.7}, "factor_at_1_GPa_of_pressure": {"r²SCAN": 1.1, "HSE06": 1.1, "PBEsol": 1.2}, "range_of_the_methods_in_decades": 0.7}}}, "agreement_of_the_methods": "Each of the defect's volumes and slopes has 3 methods. Of the 5 that aren't close to zero, they agree on every sign, and their range is a median 29% of the largest size.", "series_in_r²SCAN": {"hydrostatic_pressure": {"volume_change_%": [-1.5, 0.0, 1.5], "pressure_GPa": [1.0, 0.0, -0.92], "lowest_form": {"change_in_formation_energy_meV": [44, 0, -42], "mean_distance_from_Ni_to_its_3_nearest_As_Å": [2.398, 2.406, 2.415]}, "saddle": {"change_in_formation_energy_meV": [37, 0, -38], "mean_distance_from_Ni_to_its_1_nearest_Ga_Å": [2.234, 2.226, 2.212]}, "barrier_eV": [0.529, 0.536, 0.539]}, "biaxial_strain_on_(0 0 1)": {"strain_%": [-2.0, -1.0, 0.0, 1.0, 2.0], "stress_GPa": [-2.09, -1.01, 0.0, 0.94, 1.8], "volume_change_per_unit_strain": 1.04, "lowest_form": {"change_in_formation_energy_meV": [44, 22, 0, -22, -44], "mean_distance_from_Ni_to_its_3_nearest_As_Å": [2.393, 2.4, 2.406, 2.413, 2.421]}, "saddle": {"change_in_formation_energy_meV": [5, 7, 0, -22, -73], "mean_distance_from_Ni_to_its_1_nearest_Ga_Å": [2.26, 2.244, 2.226, 2.196, 2.162]}, "barrier_eV": [0.497, 0.521, 0.536, 0.535, 0.507]}, "uniaxial_stress_along_[1 0 0]_unless_another_is_named": {"strain_%": [-1.0, 0.0, 1.0], "stress_GPa": [-0.98, 0.0, 0.93], "volume_change_per_unit_strain": 0.51, "lowest_form": {"direction": ["[1 0 0]", null, "[0 1 0]"], "change_in_formation_energy_meV": [-16, 0, -40], "mean_distance_from_Ni_to_its_3_nearest_As_Å": [2.401, 2.406, 2.408]}, "saddle": {"direction": ["[0 1 0]", null, "[1 0 0]"], "change_in_formation_energy_meV": [-4, 0, -23], "mean_distance_from_Ni_to_its_1_nearest_Ga_Å": [2.229, 2.226, 2.203]}, "barrier_eV": [0.548, 0.536, 0.553]}}, "run_times": ["r²SCAN relaxation and search for lower states of the perfect supercell, in the DFT code (256 atoms): 407 s on 32 vCPUs (AMD EPYC).", "r²SCAN relaxation and search for lower states, in the DFT code (257 atoms): 858 s on 32 vCPUs (AMD EPYC).", "r²SCAN relaxations and searches for lower states under strain of the perfect supercell, in the DFT code, 4 runs (256 atoms): 716 to 1,276 s each on 32 vCPUs (AMD EPYC).", "r²SCAN relaxations and searches for lower states under strain, in the DFT code (257 atoms): 17,386 s on 32 vCPUs (Intel Xeon).", "r²SCAN saddle search and search for lower states, in the DFT code (257 atoms): 8,890 s on 32 vCPUs (Intel Xeon).", "r²SCAN saddle searches and searches for lower states under strain, in the DFT code (257 atoms): 15,079 s on 32 vCPUs (Intel Xeon).", "HSE06 relaxation and search for lower states of the perfect supercell, in the DFT code (256 atoms): 104 s on one H200.", "HSE06 relaxation and search for lower states, in the DFT code (257 atoms): 142 s on one H100.", "HSE06 saddle search and search for lower states, in the DFT code (257 atoms): 180 s on one H100.", "PBEsol relaxation and search for lower states of the perfect supercell, in the DFT code (256 atoms): 207 s on 32 vCPUs (AMD EPYC).", "PBEsol relaxation and search for lower states, in the DFT code (257 atoms): 777 s on 32 vCPUs (AMD EPYC 9755).", "PBEsol saddle search and search for lower states, in the DFT code (257 atoms): 554 s on 32 vCPUs (AMD EPYC 9755)."]}